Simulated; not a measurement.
{"reaction": "ZnI2 + NH3 → ZnI(NH2) + HI", "what": "Exchange of I in zinc diiodide with NH3, in the gas", "ligands": {"NH2": "amido"}, "about": "Each species is calculated as one uncharged molecule in vacuum, in its lowest form found, whatever its form in a real solid, liquid or vapour. Molecules are chosen to fill series, and some have never been made.", "series": ["Exchange of I in MI2 with NH3, in the gas", "Exchange of X in ZnX2 with NH3, in the gas", "Exchange of I in ZnI2 with a co-reactant, in the gas"], "method": {"program": "The DFT code, in Gaussian basis sets, with all electrons and scalar relativity (X2C).", "structures": "Shapes, conformers and spins were searched with the learned potential OrbMol-v2. The lowest few of each spin were then relaxed in PBE0-D3(BJ), which also gave the harmonic vibrations. That used x2c-TZVPPall on C and H, and the energies' basis on other atoms.", "energies": "Single points on those structures, each with a search for lower electronic states, in x2c-TZVPPall (quadruple zeta from K on) with added diffuse functions, and with no counterpoise correction. Open shells are unrestricted, and so is a singlet where that lowers it. Each species has the spin that is lowest in ωB97M-V, which is the main method. ωB97M(2) is a double hybrid.", "CCSD(T)": "On restricted Hartree–Fock orbitals, in x2c-TZVPPall, plus MP2's change on going to x2c-QZVPPall with added diffuse functions. Hf to Hg instead have cc-pwCVTZ-PP and cc-pwCVQZ-PP, with core potentials. The valence is correlated, with any shells just under it, and the rest is frozen. It isn't extrapolated to a complete basis.", "thermal_terms": "An ideal gas at 1 bar, of rigid rotors with PBE0-D3(BJ)'s unscaled harmonic vibrations. The entropy of modes under about 100 cm⁻¹ is damped by Grimme's formula. Only one conformer counts, so entropies and free energies of floppy molecules are rough. All the methods share these terms, and the spin–orbit shift.", "charges_and_bond_orders": "Intrinsic charges and spin populations come from the DFT code's own form of intrinsic atomic orbitals, and bond orders are Wiberg–Mayer indices in similar orbitals.", "spin_orbit_coupling": "Its shift is that of self-consistent two-component PBE0, in a triple-zeta basis with spin–orbit core potentials on heavy atoms. A light degenerate radical has its first-order lowering instead, and a free F, Cl or Br atom has its hydride's shift plus that lowering (an atom's from the DFT code's built-in PBE atom)."}, "check_against_measurements": "This reaction counts as unchecked, as the check had too few cases like it. On 30 measured exchange enthalpies (nearly all the mean, per ligand, of replacing all of a centre's halides, methyls or hydrides with HF or water), ωB97M-V is off by a mean of 5 kJ/mol (11%), and passes the marks that were set beforehand.", "check_of_the_search": "Of 139 random reactions that were searched again, with 2.5 times the effort and other random starts, 0 of 263 species and 2 of 32 saddles came out over 4 kJ/mol lower. The largest fall in a barrier was 41 kJ/mol (13%). The reaction enthalpies moved by a mean of 0.1 kJ/mol (0.04%). That leaves out 1 whose repeat hadn't ended.", "products_less_reactants": {"enthalpy_at_298_K_kJ_per_mol": {"ωB97M-V": 128.4, "PBE0-D3(BJ)": 133.8, "r²SCAN-D4": 127.7, "ωB97M(2)": 130.6, "CCSD(T)": 123.6}, "agreement": "The 5 values agree on its sign. They span 10 kJ/mol, or 8% of ωB97M-V's.", "its_parts_kJ_per_mol": {"ωB97M-V electronic energy": 142.2, "spin–orbit shift": 0.6, "PBE0-D3(BJ) zero-point energy": -13.7, "heating to 298 K": -0.7}, "PBE0-D3(BJ)_entropy_at_298_K_J_per_mol_K": 20, "ωB97M-V_Gibbs_energy_at_1_bar_kJ_per_mol": {"298 K": 123, "500 K": 117, "700 K": 111}, "D3(BJ)_dispersion's_part_of_PBE0's_value_kJ_per_mol": 1.3}, "barrier": {"path": "One step, in the reactant's spin, in which one molecule of the co-reactant binds to the centre, and passes a hydrogen to the leaving ligand's donor atom. No other mechanism was searched, and one may be faster. Any complex of the two reactants isn't calculated here. Where a Lewis acid meets a base such as NH3 or H2O, the barrier from their complex can be higher by 100 kJ/mol or more.", "no_result": "In 48 tries the learned potential OrbMol-v2 found no saddle point that joins these reactants and products. That doesn't show that there is none."}, "species": [{"species": "ZnI2", "name": "zinc diiodide", "formula": "I2Zn", "spin": "singlet", "starts_relaxed": {"by the learned potential": 8, "by DFT, until clearly higher": 3}, "in_PBE0-D3(BJ)": {"bonds_to_the_centre": [{"ligand": "I", "count": 2, "distances_Å": {"Zn–I": 2.396}, "bond_order": 0.58, "relaxed_force_constant_N_per_m": 184, "ligand's_intrinsic_charge_e": -0.58}], "angles_degrees": {"I–Zn–I": [180]}, "centre's_charge_e": {"intrinsic": 1.16, "Bader": 0.79}, "dipole_moment_D": 0.0, "highest_filled_level_eV": -7.86, "orbital_gap_eV": 5.98, "zero_point_energy_kJ_per_mol": 3.8, "entropy_at_298_K_J_per_mol_K": 309, "strongest_harmonic_infrared_bands_[cm⁻¹,km/mol]": [[344, 49]], "atoms_Å": "Zn 0.000 0.000 0.000; I 2.240 -0.206 0.824; I -2.240 0.205 -0.824"}}, {"species": "NH3", "name": "ammonia", "formula": "H3N", "smiles": "N", "spin": "singlet"}, {"species": "ZnI(NH2)", "name": "amidoiodozinc", "formula": "H2INZn", "spin": "singlet", "starts_relaxed": {"by the learned potential": 24, "by DFT, until clearly higher": 3}, "in_PBE0-D3(BJ)": {"bonds_to_the_centre": [{"ligand": "I", "count": 1, "distances_Å": {"Zn–I": 2.394}, "bond_order": 0.58, "relaxed_force_constant_N_per_m": 184, "ligand's_intrinsic_charge_e": -0.6}, {"ligand": "NH2", "count": 1, "distances_Å": {"Zn–N": 1.808}, "bond_order": 0.56, "relaxed_force_constant_N_per_m": 296, "ligand's_intrinsic_charge_e": -0.65}], "angles_degrees": {"I–Zn–N": [175]}, "centre's_charge_e": {"intrinsic": 1.25, "Bader": 0.93}, "dipole_moment_D": 1.78, "highest_filled_level_eV": -7.29, "orbital_gap_eV": 6.11, "zero_point_energy_kJ_per_mol": 66.8, "entropy_at_298_K_J_per_mol_K": 314, "strongest_harmonic_infrared_bands_[cm⁻¹,km/mol]": [[454, 124], [684, 59], [769, 14], [3562, 13], [3655, 17]], "atoms_Å": "Zn 0.000 0.000 0.000; I 0.512 -1.519 -1.779; N -0.325 1.251 1.265; H -1.298 1.451 1.451; H 0.137 1.115 2.153"}}, {"species": "HI", "name": "hydrogen iodide", "formula": "HI", "smiles": "I", "spin": "singlet"}], "run_times": ["search over shapes, conformers and spins, with the learned potential OrbMol-v2, 4 runs (2 to 5 atoms): 8 to 21 s each on 4 vCPUs (AMD EPYC, Intel Xeon).", "PBE0-D3(BJ) relaxations and vibrations, in the DFT code, 4 runs (2 to 5 atoms): 7 to 304 s each on 4 vCPUs (AMD EPYC).", "single points in four functionals, with PBE0's charges and bond orders, in the DFT code, 4 runs (2 to 5 atoms): 8 to 79 s each on 4 vCPUs (AMD EPYC).", "PBE0 single points without and with spin–orbit coupling, in the DFT code, 4 runs (2 to 5 atoms): 3 to 9 s each on 4 vCPUs (AMD EPYC).", "CCSD(T) in a triple-zeta basis, and MP2 in a quadruple-zeta one, in the DFT code, 2 runs (3 to 5 atoms): 14 to 20 s each on 8 vCPUs (AMD EPYC).", "CCSD(T) in a triple-zeta basis, and MP2 in a quadruple-zeta one, in the DFT code, 2 runs (2 to 4 atoms): 3 s each on 4 vCPUs (AMD EPYC).", "search for the saddle point, with the learned potential OrbMol-v2 (7 atoms): 149 s on 4 vCPUs (Intel Xeon)."]}